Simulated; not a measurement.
{"formula": "Ag6ZnF12", "space_group": "R-3", "property": "relaxed structure and formation energy", "method": {"name": "r²SCAN", "program": "dft", "known_error": "On oxides and halides in our tests, it missed measured formation enthalpies by 0.07 eV per atom and volumes by 1% on average. Its competing phases and elements may have used any of our builds. Put on one zero, their energies agreed within 0.13 meV per atom in nine of ten, but about one magnetic run in fifty ended in another state."}, "notes": ["A learned potential took the relaxation's first steps, and DFT finished it. No distortion of lower symmetry was looked for, except any that an order of spins or orbitals brings, so the crystal may be unstable against one.", "The hull is built from a list of measured and predicted phases of these elements, in the same method. Most of those were relaxed by a learned potential and then loosely by DFT, which in a few left the potential's cell as it was.", "In our tests the cohesive energies of 22 transition metals missed by 0.4 eV per atom on average, and a compound carries its elements' errors in proportion.", "The states at the Fermi level are averaged over about 0.1 eV.", "A label such as F1 counts that element's sites, in the structure's order.", "The formation energy is relative to fcc Ag, hcp Zn and F₂ molecules.", "Our list of phases has no other structure of this formula, so none was compared.", "Without a U, r²SCAN can turn an insulating oxide or halide with moments into a metal.", "r²SCAN can give a metal moments that are too large, or that the real one lacks, and can choose the wrong order."], "values": {"formation_energy_eV_per_atom": -1.479, "energy_above_hull_meV_per_atom": 18, "cohesive_energy_eV_per_atom": 3.02, "band_gap_eV": 0.0, "states_at_fermi_level_per_eV_per_atom": 0.36, "unenhanced_sommerfeld_coefficient_mJ_per_K2_per_mol_of_atoms": 0.84, "density_g_per_cm3": 5.79, "volume_Å3_per_atom": 14.2, "magnetic_order": "ferromagnetic", "kind_of_order_is_decided_in_this_method": true, "net_moment_μB_per_formula_unit": 4.0, "dimensions_of_bonding": 3, "is_polar": false, "nearest_neighbours_Å": {"Zn–F": 2.01, "Ag–F": 2.16}, "neighbours": {"Ag": "7 F (4 at 2.16 to 2.27 and 3 at 2.58 to 2.66 Å)", "Zn": "6 F at 2.01 Å [ZnF₆ octahedron, angles 86 to 94°]", "F1": "4 Ag (3 at 2.17 to 2.27 and 1 at 2.66 Å)", "F2": "1 Zn at 2.01 Å and 3 Ag (1 at 2.16, 1 at 2.58 and 1 at 2.62 Å)"}, "shortest_distances_of_other_pairs_Å": {"Ag–Ag": 3.63, "Ag–Zn": 3.68}, "lowest_mixture_of_other_formulas": [{"formula": "AgF2", "space_group": "Pbca", "share_of_atoms": 0.553, "formation_energy_eV_per_atom": -1.328, "structure_is_from": "the Materials Project"}, {"formula": "AgZnF3", "space_group": "R-3c", "share_of_atoms": 0.263, "formation_energy_eV_per_atom": -2.028, "structure_is_by_analogy": true}, {"formula": "Ag3F4", "space_group": "I-42d", "share_of_atoms": 0.184, "formation_energy_eV_per_atom": -1.241, "structure_is_by_analogy": true}], "energy_above_that_mixture_meV_per_atom": 18}, "structure": {"cell": {"a": 10.129, "c": 9.11}, "sites": [["Ag", "18f", 0.0535, 0.2564, 0.6562], ["Zn", "3a", 0, 0, 0], ["F", "18f", 0.0196, 0.2379, 0.4088], ["F", "18f", 0.0432, 0.1853, 0.8817]], "relaxed_in": "r²SCAN", "before_relaxation": {"source": "a calculated one from the Alexandria database", "space_group": "R-3", "cell": {"a": 10.372, "c": 9.255}, "sites": [["Ag", "18f", 0.0537, 0.2574, 0.6565], ["Zn", "3a", 0, 0, 0], ["F", "18f", 0.0172, 0.2377, 0.4089], ["F", "18f", 0.041, 0.1838, 0.8816]]}}, "notes_on_the_results": {"notes": ["Through its 7 F, Ag shares edges with 8 Ag and 1 Zn, and corners with 2 Ag and 1 Zn. Through its 6 F, Zn shares edges with 6 Ag, and corners with 6 Ag.", "The relaxed crystal is itself among the listed phases, one from Alexandria."]}, "run_times": {"relaxation_and_ground_state": ["The learned potential PET-MAD, first guess at the structure, which DFT may not use (19 atoms): 13 s on 4 vCPUs (AMD EPYC).", "r²SCAN single point, 10 runs: from 9 s (19 atoms, 5×5×5 k-mesh, light settings) to 52 s (38 atoms, 64 k-points, spin-polarised, light settings) on 4 vCPUs, summing to 4.5 min.", "r²SCAN single point (38 atoms, 4×4×4 k-mesh, spin-polarised, light settings): 19 s on 16 vCPUs (AMD EPYC).", "r²SCAN single point, 6 runs (spin-polarised): from 3 s (19 atoms, 5×5×5 k-mesh, light settings) to 5 s (38 atoms, 216 k-points) on one H100 GPU, summing to 24 s.", "r²SCAN relaxation (19 atoms, 160 k-points, spin-polarised, 5 steps): 40 s on 4 vCPUs (AMD EPYC 9R45).", "r²SCAN relaxation, 2 runs (spin-polarised): 8 s (76 atoms, 108 k-points, 6 steps) and 11 s (38 atoms, 216 k-points, 7 steps) on one H100 GPU.", "r²SCAN single point with band energies (19 atoms, 432 k-points, bands at 172 k-points, spin-polarised): 4 s on one H100 GPU.", "r²SCAN single point with band energies (19 atoms, 432 k-points, bands at 26 k-points, spin-polarised): 17 s on 16 vCPUs (AMD EPYC).", "Together these used 31 vCPU-minutes and 47 s of an H100."]}}